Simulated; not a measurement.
{"formula": "Hf2TaZn", "space_group": "P4/mmm", "property": "Bader charges", "method": {"name": "r²SCAN, with Bader's analysis of the density", "program": "our DFT code", "known_error": "In our tests on over 100 crystals, our DFT code's and VASP's mean charges of an element differed by 0.01 e in the median, and by about 0.3 e at most, in perchlorates, where our DFT code's match a calculation with all the electrons."}, "notes": ["A Bader charge is not an oxidation state: in a salt it's usually smaller, and in an alloy it also counts how the atoms share the space.", "Our own script averages the atoms' charges, and gives any maximum of the density on a bond between two like atoms of a non-metal or metalloid to those atoms.", "Electrons between the atoms, as in an electride, count as an atom's unless the density has a maximum there.", "The values leave out spin–orbit coupling."], "structure": {"cell": {"a": 3.258, "c": 7.224}, "sites": [["Hf", "2g", 0, 0, 0.26], ["Ta", "1c", 0.5, 0.5, 0], ["Zn", "1d", 0.5, 0.5, 0.5]], "relaxed_in": "r²SCAN", "starting_structure": "a calculated one from the Alexandria database"}, "values": {"mean_charges_e": {"Hf": 0.98, "Ta": -0.86, "Zn": -1.11}, "mean_basin_volumes_Å3": {"Hf": 16.6, "Ta": 23.6, "Zn": 19.8}}, "ground_state": {"method": "r²SCAN", "program": "our DFT code", "energy_above_hull_meV_per_atom": 96, "magnetic_order": "none"}, "run_times": {"this_property": ["Our DFT code, r²SCAN single point with Bader charges (4 atoms, 2,700 k-points): 32 s on 4 vCPUs (Intel Xeon)."]}}